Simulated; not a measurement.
{"formula": "Zr3N4", "space_group": "I-43d", "property": "relaxed structure and ground state", "method": {"name": "optB88-vdW", "program": "VASP 6.6.1", "in_general": "The crystal is relaxed with density functional theory in VASP, a plane-wave PAW code, using optB88-vdW, a nonlocal van der Waals functional, with spin. DFT starts from a learned potential's guess (PET-MAD or PET-OMat) where that lies near the starting structure, and from the starting structure too where the guess goes far. A few collinear magnetic orders are tried wherever a moment survives, and the relaxation keeps the starting symmetry unless such an order lowers it. All this is at 0 K, for perfectly ordered crystals, without zero-point energy, spin–orbit coupling or a Hubbard U. VASP gives the energies, forces and stresses, and our own optimiser moves the atoms and the cell, with the stress corrected for the finite cutoff."}, "structure": {"cell": {"a": 6.781}, "sites": [["Zr", "12a", 0.375, 0, 0.25], ["N", "16c", 0.0672, 0.0672, 0.0672]], "relaxed_in": "optB88-vdW", "starting_structure": "a measured one from the Crystallography Open Database", "before_relaxation": {"space_group": "I-43d", "cell": {"a": 6.74}, "sites": [["Zr", "12a", 0.375, 0, 0.25], ["N", "16c", 0.063, 0.063, 0.063]]}}, "values": {"volume_Å3_per_atom": 11.13, "density_g_per_cm3": 7.02, "formation_energy_eV_per_atom": -1.755, "band_gap_eV": 0.76, "least_direct_gap_eV": 0.76, "magnetic_order": "none"}, "measured": ["Measured at an unlisted temperature: a = 6.740 Å (Zerr et al., Nature Materials, 2003; COD 1533301). That crystal was made under high pressure. The relaxed volume is 1.8% larger. In the measured cell, the relaxed fractional coordinates put every atom within 0.05 Å of its measured place."], "notes_on_the_results": {"notes": ["Relaxed Zr₃N₄: space group I-43d, 14 atoms in the primitive cell, 11.13 Å³ per atom, 7.02 g/cm³", "Neighbours: Zr has 8 N (4 at 2.23 and 4 at 2.47 Å) and 12 Zr (8 at 3.17 and 4 at 3.79 Å). N has 6 Zr (3 at 2.23 and 3 at 2.47 Å).", "Formation energy: −1.755 eV per atom, from hcp Zr (space group P6_3/mmc) and N₂ molecules.", "Magnetism: no moments survive from a start with parallel spins.", "Band gap (optB88-vdW): 0.76 eV, direct, at Γ."]}, "run_times": {"this_calculation": ["VASP, optB88-vdW single point, 3 runs (14 atoms): from 28 s (5×5×5 k-mesh) to 43 s (6×6×6 k-mesh) on 16 vCPUs (AMD EPYC), summing to 1.9 min.", "The learned potential PET-OMat, finite-difference Hessian to precondition DFT's relaxation (14 atoms): 20 s on 4 vCPUs (AMD EPYC).", "VASP, optB88-vdW relaxation (14 atoms, 4×4×4 k-mesh, 4 steps): 80 s on 16 vCPUs (AMD EPYC).", "VASP, optB88-vdW single point with band energies (14 atoms, 5×5×5 k-mesh, bands at 49 k-points): 64 s on 16 vCPUs (AMD EPYC).", "Together these used 70 vCPU-minutes."]}}